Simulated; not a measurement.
{"formula": "Pd2AuBi2", "space_group": "Immm", "property": "Bader charges", "method": {"name": "r²SCAN, with Bader's analysis of the density", "program": "our DFT code", "known_error": "In our tests on over 100 crystals, our DFT code's and VASP's mean charges of an element differed by 0.01 e in the median, and by about 0.3 e at most, in perchlorates, where our DFT code's match a calculation with all the electrons."}, "notes": ["A Bader charge is not an oxidation state: in a salt it's usually smaller, and in an alloy it also counts how the atoms share the space.", "Our own script averages the atoms' charges, and gives any maximum of the density on a bond between two like atoms of a non-metal or metalloid to those atoms.", "Electrons between the atoms, as in an electride, count as an atom's unless the density has a maximum there.", "The values leave out spin–orbit coupling."], "values": {"mean_charges_e": {"Pd": -0.32, "Au": -0.41, "Bi": 0.53}, "mean_basin_volumes_Å3": {"Pd": 18.3, "Au": 21.6, "Bi": 23.7}}, "structure": {"cell": {"a": 3.941, "b": 6.546, "c": 8.188}, "sites": [["Pd", "4g", 0, 0.2879, 0], ["Au", "2b", 0, 0.5, 0.5], ["Bi", "4i", 0, 0, 0.2929]], "relaxed_in": "r²SCAN", "starting_structure": "a calculated one from the Alexandria database"}, "ground_state": {"method": "r²SCAN", "program": "our DFT code", "energy_above_hull_meV_per_atom": 84, "magnetic_order": "none"}, "run_times": {"this_property": ["Our DFT code, r²SCAN single point with Bader charges (5 atoms, 864 k-points): 25 s on 4 vCPUs (Intel Xeon)."]}}